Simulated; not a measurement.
{"material": "amorphous Ge₂₁Te₇₉", "family": "infrared chalcogenide glasses", "design": {"base": "Te", "second": "Ge", "second_percent": 21, "third": null, "third_percent": 0, "fourth": null, "fourth_percent": 0}, "nominal_atomic_percent": {"Ge": 21.0, "Te": 79.0}, "method": "One cell of this glass, which learned potentials quenched from the melt and DFT then relaxed. One cell's values scatter about the glass's. The melts were cooled under a load, which was chosen to bring six trial glasses near their measured densities. So fast a quench leaves more disorder than a real glass has, and the composition may really crystallise or unmix. VASP then calculated the cells in r²SCAN+rVV10 at one k-point, without spin. A cell counts as relaxed if no force is over 0.15 eV/Å. A learned potential proposes how the ions follow a strain or a field, and directions in which it slides are pinned. That can leave one cell's modulus a fifth too high. The moduli are Voigt's averages, an upper bound. Neighbours are counted within 0.4 Å of the sum of their covalent radii but not across four-membered rings, and their means are over the atoms. The mean bond length averages each kind of bond's median. The formation energy is from the elements' crystals and molecules, whose runs had their own cutoff and k-meshes, with no correction. The electrons' responses are plain r²SCAN's. The spectrum is of independent electrons on a finer mesh, with the empty bands raised by HSE06's shift. Tauc's line is fitted where α is 100,000 to 400,000 per cm. The index is at 1550 nm, from that spectrum alone. The index leaves out the defects' absorption, below the Tauc gap or under 0.25 eV in r²SCAN. A nearly gapless cell's index can be a fifth from the others'.", "check_against_measurements": {"summary": "Against measurements on chalcogenide films and glasses, this method's mean error, and its root-mean-square error in a change, were: density 3% low and 4% (32 cases, and 1 with no value); Young's modulus 14% low and 20% (32 cases); index 7% high and 11% (18 cases); dielectric constant κ 4% high and 24% (8 cases, and 2 with no value); Tauc gap 22% low and 29% (27 cases). Over amorphous materials of all sorts, they were 1% high and 2% for 50 bond lengths, and 1% high and 13% for 53 coordination numbers. Between like materials the Tauc gap did no better than predicting no change. There were too few cases to judge dielectric constant κ. No formation energy or thermal conductivity was compared.", "properties": {"density": {"bar": "met", "least_change_taken_as_resolved": "10%"}, "Young's modulus": {"bar": "missed, with an error in a change of 20%, against a bar of 13% and 44% for predicting no change", "least_change_taken_as_resolved": "22%"}, "refractive index": {"bar": "missed, with an error in a change of 11%, against a bar of 3.5% and 22% for predicting no change", "least_change_taken_as_resolved": "13%"}, "mean bond length": {"bar": "missed, with an error in a change of 2.7% among films, against a bar of 2% and 22% for predicting no change", "least_change_taken_as_resolved": "4%"}, "mean coordination number": {"bar": "missed, with an error in a change of 13% (15% among films), against a bar of 10% and 69% for predicting no change", "least_change_taken_as_resolved": "17%"}}, "failed": {"Tauc gap, between like materials": "an error in a change of 29%, against a bar of 9% and 24% for predicting no change"}}, "atoms_in_the_cell": {"Ge": 21, "Te": 79}, "density_g_per_cm3": 5.541, "youngs_modulus_gpa": 20.807, "mean_coordination": 2.62, "mean_bond_length_angstrom": 2.749, "formation_energy_ev_per_atom": 0.088, "refractive_index": 4.59, "tauc_gap_ev": 0.577, "bulk_modulus_gpa": 16.359, "shear_modulus_gpa": 8.077, "hse06_gap_between_levels_at_gamma_ev": 0.464, "failures": ["It gave no response to a field. Its gap in r²SCAN is under 0.25 eV, which is too narrow for a finite field."], "structure_from_the_learned_potential": {"cubic_cell_side_angstrom": 15.089, "positions_angstrom": {"Ge": [[4.727, 13.192, 12.578], [14.649, 10.783, 7.421], [13.604, 7.337, 5.001], [9.886, 8.728, 3.22], [0.337, 11.737, 3.241], [1.992, 1.258, 13.525], [9.752, 14.951, 1.82], [4.266, 4.849, 3.074], [8.552, 3.713, 11.658], [3.586, 11.623, 1.908], [2.972, 8.229, 0.641], [4.252, 10.415, 14.543], [13.374, 11.263, 14.884], [12.029, 14.67, 13.763], [12.215, 10.961, 4.57], [8.237, 2.64, 8.521], [11.955, 1.122, 5.025], [8.887, 7.406, 11.31], [1.032, 5.524, 10.395], [5.111, 4.963, 6.815], [2.276, 9.425, 10.614]], "Te": [[7.33, 0.292, 0.81], [0.416, 1.453, 6.872], [7.341, 5.812, 12.639], [9.558, 11.064, 4.345], [9.871, 12.419, 1.169], [0.648, 10.625, 0.929], [4.989, 6.38, 0.927], [14.321, 13.475, 13.554], [3.048, 3.354, 6.382], [10.014, 2.792, 13.608], [6.642, 13.806, 8.328], [2.469, 14.128, 7.496], [6.687, 2.23, 10.55], [2.349, 13.256, 3.732], [6.114, 12.732, 5.337], [14.541, 4.215, 6.496], [8.787, 8.755, 0.864], [2.726, 7.529, 12.547], [9.973, 13.111, 13.556], [9.045, 3.093, 2.854], [11.853, 5.546, 0.799], [11.949, 8.232, 6.955], [4.118, 4.096, 12.484], [14.065, 8.551, 8.736], [13.946, 2.857, 12.711], [5.568, 8.651, 12.932], [14.328, 10.172, 12.518], [4.741, 1.123, 6.95], [3.278, 9.264, 3.158], [13.127, 13.216, 9.755], [11.788, 1.785, 7.508], [2.614, 11.64, 12.725], [6.39, 12.14, 14.33], [11.421, 6.75, 11.63], [10.107, 4.137, 9.598], [12.516, 8.764, 2.912], [11.923, 1.025, 0.878], [10.36, 13.025, 10.172], [4.884, 9.548, 9.939], [9.372, 0.329, 7.958], [9.073, 6.751, 4.738], [11.66, 7.72, 14.222], [14.952, 7.53, 13.005], [1.114, 12.073, 9.038], [4.538, 0.703, 13.04], [1.644, 5.694, 3.366], [5.777, 0.411, 4.463], [11.916, 3.383, 3.554], [9.714, 14.98, 4.457], [5.159, 6.646, 4.882], [11.524, 5.483, 5.52], [11.835, 1.276, 11.743], [2.718, 1.645, 2.253], [8.55, 7.29, 8.714], [6.506, 9.772, 6.199], [1.887, 7.245, 8.465], [3.34, 14.997, 10.06], [1.108, 15.084, 0.55], [6.2, 9.012, 2.055], [4.06, 10.384, 7.369], [14.012, 4.375, 9.21], [9.036, 4.726, 0.604], [8.483, 9.771, 12.272], [12.477, 12.128, 7.153], [1.915, 3.838, 14.112], [13.095, 12.86, 2.841], [4.619, 6.299, 9.163], [10.787, 10.292, 10.613], [3.094, 3.781, 9.854], [14.347, 0.041, 4.653], [6.695, 12.731, 10.869], [8.445, 10.037, 8.295], [0.691, 6.746, 0.893], [0.842, 1.205, 11.172], [6.218, 12.021, 2.585], [6.486, 2.882, 1.275], [7.47, 3.902, 6.387], [0.537, 3.159, 2.99], [0.481, 9.849, 5.171]]}}, "structure_relaxed_by_dft": {"cubic_cell_side_angstrom": 15.151, "positions_angstrom": {"Ge": [[4.931, 13.154, 12.709], [14.763, 10.882, 7.469], [13.777, 7.475, 5.006], [9.95, 8.79, 3.344], [0.32, 11.798, 3.14], [2.119, 1.296, 13.673], [9.793, 15.108, 1.748], [4.224, 4.774, 2.963], [8.582, 3.729, 11.707], [3.646, 11.543, 2.043], [2.849, 8.234, 0.58], [4.373, 10.404, 14.778], [13.552, 11.459, 14.692], [12.172, 14.841, 13.728], [12.326, 11.079, 4.593], [8.31, 2.622, 8.539], [11.914, 1.147, 4.983], [8.944, 7.396, 11.263], [0.899, 5.668, 10.401], [5.09, 4.808, 6.765], [2.329, 9.812, 11.031]], "Te": [[7.419, 0.226, 0.632], [0.326, 1.474, 6.746], [7.335, 5.843, 12.595], [9.654, 11.136, 4.458], [9.92, 12.549, 1.188], [0.681, 10.734, 0.803], [4.903, 6.44, 0.885], [14.488, 13.699, 13.341], [3.081, 3.157, 6.276], [10.091, 2.904, 13.678], [6.793, 13.709, 8.413], [2.573, 14.182, 7.631], [6.745, 2.229, 10.575], [2.373, 13.296, 3.635], [5.698, 12.421, 5.512], [14.679, 4.227, 6.433], [8.781, 8.85, 1.013], [2.684, 7.656, 12.784], [10.275, 13.054, 13.596], [8.94, 3.143, 2.756], [11.752, 5.742, 0.791], [12.141, 8.207, 7.046], [4.154, 4.16, 12.562], [14.293, 8.589, 8.764], [14.095, 3.034, 12.702], [5.558, 8.665, 13.027], [14.363, 10.204, 12.402], [4.816, 1.02, 6.98], [3.213, 9.179, 3.179], [13.268, 13.188, 9.873], [11.875, 1.685, 7.507], [2.688, 11.761, 13.047], [6.464, 12.077, 14.548], [11.463, 6.682, 11.617], [10.17, 4.13, 9.648], [12.569, 8.871, 2.938], [12.085, 0.977, 0.868], [10.44, 13.114, 10.235], [5.005, 9.899, 10.346], [9.43, 0.303, 7.927], [9.193, 6.722, 4.803], [11.535, 7.805, 14.156], [14.939, 7.608, 13.203], [1.077, 12.213, 9.193], [4.641, 0.561, 13.317], [1.639, 5.708, 3.365], [5.654, 0.097, 4.486], [11.869, 3.411, 3.471], [9.621, 0.005, 4.399], [5.063, 6.541, 4.86], [11.63, 5.458, 5.51], [11.964, 1.472, 11.752], [2.458, 1.609, 2.371], [8.608, 7.269, 8.667], [6.275, 9.536, 6.379], [2.01, 7.168, 8.381], [3.454, 14.959, 10.196], [0.904, 0.07, 0.483], [6.162, 8.997, 2.155], [4.07, 10.557, 7.708], [14.085, 4.314, 9.142], [8.965, 4.826, 0.542], [8.583, 9.763, 12.275], [12.601, 12.264, 7.206], [2.011, 3.878, 14.234], [13.134, 12.899, 2.716], [4.588, 6.035, 9.089], [10.742, 10.359, 10.509], [2.872, 3.703, 10.09], [14.295, 0.03, 4.57], [7.053, 13.219, 11.061], [8.438, 10.001, 8.234], [0.565, 6.807, 0.892], [1.036, 1.392, 11.199], [6.236, 11.979, 2.757], [6.464, 2.811, 1.151], [7.489, 3.853, 6.384], [0.327, 3.315, 2.766], [0.501, 9.937, 5.171]]}}, "run_times": ["melt and quench on a learned NEP in LAMMPS, and an anneal on PET-MAD-S 1.6, 6 runs (100 atoms): 791 to 817 s each on 4 vCPUs (AMD EPYC).", "r²SCAN+rVV10 relaxation in VASP, 6 runs (100 atoms): 688 to 1,364 s each on 16 vCPUs (AMD EPYC, Intel Xeon).", "a step, with no result, 4 runs: 82 to 168 s each on 16 vCPUs (AMD EPYC, Intel Xeon).", "r²SCAN+rVV10 elastic constants in VASP, 6 runs (100 atoms): 757 to 1,623 s each on 16 vCPUs (AMD EPYC, Intel Xeon).", "HSE06 levels in VASP, 4 runs (100 atoms): 174 to 304 s each on 16 vCPUs (AMD EPYC, Intel Xeon).", "r²SCAN optical spectrum in VASP, 4 runs (100 atoms): 537 to 743 s each on 16 vCPUs (AMD EPYC, Intel Xeon)."]}